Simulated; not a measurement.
{"formula": "NaAgCoBr4", "space_group": "I-4", "property": "magnetic ordering temperature, exchange couplings and magnons", "method": {"name": "r²SCAN+U+rVV10 (U = 2.3 eV on Co) fit to collinear orders' energies, with a classical Monte Carlo", "program": "The DFT code and UppASD 6.0.2", "known_error": "On oxides and fluorides with a U it was mostly too low, and came within a quarter of the measured ordering temperature for 7 of 9 in our first test but only 1 of 11 in a second, where it gave 0.1 to 2 times the measured one, and it was far too high for a ferromagnetic iodide."}, "notes": ["These values belong to the calculated collinear order, which may well not be the real one, and another order would have others.", "The couplings are from the energies of collinear orders, with the relaxed crystal held. 12 runs were made, in cells of up to 28 atoms. The k-meshes have 16 to 36 points.", "The Curie–Weiss temperature is much rougher than an ordering temperature, and can have the wrong sign where couplings compete.", "A coupling's neighbours are the number of such pairs that an atom of its first site has, on average.", "With the same couplings, quantum spins S would have mean-field and Curie–Weiss temperatures (S + 1)/S times as large as these classical ones.", "With a U the couplings and magnons may still be too strong. Classical spins order too low, which can hide that in the temperature.", "The remaining notes are on the crystal's structure and ground state.", "In our tests on five chlorides and bromides, the gap in r²SCAN with a U was up to 1.5 eV too narrow.", "r²SCAN+U+rVV10 can choose the wrong magnetic order, or give one to a crystal that really has none."], "caution": "Some of these results are doubtful; see the notes after them.", "structure": {"cell": {"a": 6.915, "c": 8.651}, "sites": [["Na", "2a", 0, 0, 0], ["Ag", "2b", 0, 0, 0.5], ["Co", "2c", 0, 0.5, 0.25], ["Br", "8g", 0.2233, 0.2604, 0.3538]], "relaxed_in": "r²SCAN+U+rVV10 (U = 2.3 eV on Co)", "starting_structure": "a calculated one from the Alexandria database"}, "values": {"curie_temperature_K": null, "mean_field_temperature_K": 1.4, "curie_weiss_temperature_K": 1.4, "model_keeps_the_order": true, "magnon_bandwidth_meV": 0.95, "mean_spins_with_what_they_induce_μB": {"Co": 3.0}, "chief_couplings": [{"pair": "Co–Co", "distance_Å": 6.53, "neighbours": 8, "J_meV": 0.09}, {"pair": "Co–Co", "distance_Å": 6.92, "neighbours": 4, "J_meV": -0.09}]}, "ground_state": {"method": "r²SCAN+U+rVV10", "program": "dft", "energy_above_hull_meV_per_atom": 81, "magnetic_order": "ferromagnetic", "kind_of_order_is_decided_in_this_method": false}, "notes_on_the_results": {"notes": ["They are fitted to E = −Σ J e·e over pairs of unit vectors, so a positive J favours parallel spins. There are 3 couplings, out to 8.7 Å, which take in those of longer bonds. Of the couplings, 1 is too small to tell from none, and taken as none. The fit misses the energies by 0.02 meV per spin, where those energies span 0.73 meV per spin.", "All of one atom's couplings add up to: Co +0.36 meV.", "In the model this order is stable against every small turn, so no spiral, canting or other order lies lower.", "In a classical Monte Carlo (UppASD) it orders at 0.47 K, against 1.4 K in mean field. In two directions or three the order has next to no stiffness against a slow twist, since its couplings are weak there, or cancel. The Monte Carlo's figure then rests on what little holds the order together, and on the shape of the sample that was simulated, so it isn't given as a value. Whether and where the real crystal orders would also depend on quantum fluctuations and on the anisotropy, which is left out.", "The magnons are from linear spin-wave theory without anisotropy, and the long waves' energy doesn't go as the square of their wavevector, so no stiffness is given for them.", "The remaining notes are on the crystal's structure and ground state.", "The crystal's relaxation moved far from the starting structure.", "The magnetic order is undecided, since the lowest states are too close to rank with confidence.", "The gap depends on the order: in r²SCAN+U+rVV10 and on the same k-points, another state, with opposed spins and no net moment, has a gap that is 0.06 eV wider."]}, "run_times": {"this_property": ["r²SCAN+U+rVV10 single point, 10 runs (spin-polarised): from 8 s to 74 s (both of those: 28 atoms, 16 k-points) on 16 vCPUs, summing to 3.5 min.", "r²SCAN+U+rVV10 single point, 2 runs (14 atoms, 36 k-points, spin-polarised): 45 to 47 s each on 4 vCPUs (Intel Xeon).", "UppASD, classical Heisenberg Monte Carlo temperature scan with the model's ground state and spin waves (1 spin and 6 couplings per cell, supercells of some thousands of spins): 12 s on 16 vCPUs (Intel Xeon).", "Together these used 65 vCPU-minutes."]}}